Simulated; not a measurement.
{"formula": "LuOBr", "space_group": "R-3m", "property": "band gap", "method": {"name": "HSE06, without phonons or spin–orbit coupling, but for the values that name the coupling", "program": "dft", "known_error": "In our tests on crystals other than halides to which it gave 4 to 6 eV, HSE06 missed 14 measured band gaps by 0.4 eV on average, nearly always too narrow, and 28 edges of absorption by as much, either way."}, "notes": ["HSE06's band edges were sought on its k-mesh, at points where the ground state's bands lie at or near their edges, and where its own levels pointed to a narrower gap. So a place that symmetry doesn't fix is usually taken from those bands, and is only rough.", "The change that spin–orbit coupling makes to the gap is from HSE06 made self-consistent with it.", "Coordinates of k are in the reciprocal axes of the conventional cell."], "structure": {"cell": {"a": 3.726, "c": 29.403}, "sites": [["Lu", "6c", 0, 0, 0.2139], ["O", "6c", 0, 0, 0.1382], ["Br", "6c", 0, 0, 0.3883]], "relaxed_in": "r²SCAN+rVV10", "starting_structure": "a calculated one from the Alexandria database"}, "values": {"band_gap_eV": 5.06, "gap_type": "indirect", "valence_top_at": "zone-boundary point k = (0, 0, 1.5)", "conduction_bottom_at": "near k = (0.34, 0.33, 0.5)", "least_direct_gap_eV": 5.16, "least_direct_gap_at": "Γ", "band_gap_with_spin_orbit_eV": 4.86, "least_direct_gap_with_spin_orbit_eV": 4.96}, "ground_state": {"method": "r²SCAN+rVV10", "program": "dft", "energy_above_hull_meV_per_atom": 0, "band_gap_eV": 4.15, "magnetic_order": "none"}, "run_times": {"this_property": ["HSE06 single point with band energies (6 atoms, 50 k-points, bands at 1 k-point): 8 s on 16 vCPUs (Intel Xeon).", "r²SCAN+SOC single point with band energies (6 atoms, 64 k-points, with a search for the band edges over many further k-points): 10 s on 16 vCPUs (Intel Xeon).", "HSE06+SOC single point with band energies (6 atoms, 50 k-points, bands at 2 k-points): 87 s on 16 vCPUs (Intel Xeon).", "r²SCAN single point, 2 runs (6 atoms): 5 s (100 k-points) and 11 s (432 k-points) on 4 vCPUs (Intel Xeon).", "r²SCAN single point with band energies, 2 runs (6 atoms, 100 k-points): 9 s (bands at 37 k-points) and 10 s (bands at 82 k-points) on 4 vCPUs (Intel Xeon).", "Together these used 30 vCPU-minutes."]}}